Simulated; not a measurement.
{"formula": "BeZnGe2As4", "space_group": "I-42m", "property": "surface energy and work function", "of": {"face": "(0 0 1)", "terminations": ["BeZn, with 2 As at 1.27 Å beneath it as cut", "2 As, with 2 Ge at 1.48 Å beneath it as cut"]}, "method": {"name": "r²SCAN on a slab", "program": "dft", "known_error": "In our r²SCAN tests, work functions were 0.2 eV too low on average and up to 0.7 (37 faces of 16 crystals), and five elements' mean surface energies within 21% of measurement; compounds' are untested."}, "notes": ["The surface stress is rough: in our test on one face of a metal, it went from 0.8 to 1.9 N/m with the mesh and the thickness.", "The cut breaks 6.5 Be–As (2.25 Å) and 6.5 Zn–As (2.42 Å) bonds per nm², for the two new faces together.", "The slab's two sides differ, so its energy and stress are their means, and any pair of numbers is in the order of the terminations.", "The slab is bare and stoichiometric. A learned potential (PET-OMat) chose its cut and starting positions, from which r²SCAN relaxed it, with its middle held. A reconstruction may have been missed, and no other thickness was tried."], "caution": "Some of these results are doubtful; see the notes after them.", "structure": {"cell": {"a": 5.536, "c": 10.987}, "sites": [["Be", "2a", 0, 0, 0], ["Zn", "2b", 0, 0, 0.5], ["Ge", "4d", 0, 0.5, 0.25], ["As", "8i", 0.2367, 0.2367, 0.1157]], "relaxed_in": "r²SCAN", "starting_structure": "a calculated one from the Alexandria database", "slab": {"atoms": 48, "thickness_A": 16.5, "surface_cell": {"a": 7.83, "b": 7.83, "gamma": 90.0}}}, "values": {"mean_surface_energy_J_per_m2": 0.9, "work_function_eV": null, "mean_tensile_surface_stress_averaged_over_directions_N_per_m": 0.8, "outer_atoms_move_out_from_slab_middle_A": [{"Be": -0.55, "Zn": -0.28}, {"As": -0.01}]}, "ground_state": {"method": "r²SCAN", "program": "dft", "energy_above_hull_meV_per_atom": 15, "magnetic_order": "none"}, "notes_on_the_results": {"notes": ["The crystal has next to no gap, but the slab has one of 0.45 eV, and its Fermi level is taken at the middle of that. So its levels are unreliable, and aren't given as values.", "Relaxing forms new Be–Zn bonds of 2.22 Å, and doubles the face's cell.", "It moves Zn atoms by up to 1.1 Å, so the values are of a face that has rearranged, and may no longer end as it was cut.", "Another cut of this face gives 0.99 J/m², as the mean of its two sides.", "The remaining notes are on the crystal's structure and ground state.", "In r²SCAN, a gap as narrow as this crystal's is often half the real one, or less."]}, "run_times": {"this_property": ["The learned potential PET-OMat, first guess at the structure, which DFT may not use (8 atoms): 7 s on 4 vCPUs (AMD EPYC).", "The learned potential PET-OMat, screening and relaxations of candidate slabs, 3 runs (at most 112 atoms): from 38 s (1 face) to 6.1 min (13 faces) on 16 vCPUs, summing to 8.4 min.", "r²SCAN relaxation in a fixed cell, 6 runs (cell with vacuum): from 44 s (48 atoms, 25 k-points, 6 steps) to 2.0 min (48 atoms, 21 k-points, 9 steps) on 16 vCPUs (AMD EPYC), summing to 8.1 min.", "r²SCAN single point, 7 runs: from 60 s (16 atoms, 700 k-points) to 2.5 min (48 atoms, 50 k-points, cell with vacuum) on 16 vCPUs (AMD EPYC), summing to 10 min.", "r²SCAN single point (8 atoms, 1,260 k-points): 2.2 min on 4 vCPUs (AMD EPYC).", "r²SCAN single point (8 atoms, 1,360 k-points): 4 s on one H100 GPU.", "r²SCAN single point (16 atoms, 588 k-points): 89 s on 4 vCPUs (AMD EPYC 9R45).", "r²SCAN single point with band energies, 5 runs (cell with vacuum): from 86 s (48 atoms, 49 k-points, bands at 16 k-points) to 2.8 min (48 atoms, 50 k-points, bands at 18 k-points) on 16 vCPUs (AMD EPYC), summing to 9.9 min.", "Together these used 10 vCPU-hours and 4 s of an H100.", "These runs were for 6 cuts of its faces together."]}}